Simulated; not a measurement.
{"formula": "Ca2Sc3Sn4", "space_group": "P2_1/c", "property": "magnetic moments under pressure", "method": {"name": "r²SCAN, from cells of slightly less and more volume with the shape and atoms relaxed, at 0 K", "program": "dft", "known_error": "In our tests of r²SCAN on three strongly magnetic metals, the net moment's fall with pressure was within 12% of the measured one in two of them, but three times too small in YFe₂, and in 29 crystals whose d ln m/d ln V was 1 or more, another meta-GGA found no magnetic order in half, and typically differed by a factor of two in the rest."}, "notes": ["The values leave out spin–orbit coupling."], "caution": "The crystal's structure or ground state is in some doubt; see the notes after the results.", "structure": {"cell": {"a": 7.96, "b": 8.088, "c": 7.656, "beta": 107.77}, "sites": [["Ca", "4e", 0.3119, 0.1786, 0.44], ["Sc", "2a", 0, 0, 0], ["Sc", "4e", 0.2515, 0.6658, 0.2488], ["Sn", "4e", 0.0017, 0.1312, 0.6364], ["Sn", "4e", 0.4124, 0.5393, 0.64]], "relaxed_in": "r²SCAN", "starting_structure": "a calculated one from the Alexandria database"}, "values": {"log_moment_slope_with_log_volume": 0.42, "hydrostatic_bulk_modulus_GPa": 59.7}, "ground_state": {"method": "r²SCAN", "program": "dft", "energy_above_hull_meV_per_atom": 0, "magnetic_order": "ferromagnetic", "kind_of_order_is_decided_in_this_method": false}, "notes_on_the_results": {"notes": ["With 2% less and more volume (steps of 0.02 in ln V), and the shape and atoms relaxed, in the same magnetic order, the pressure changes by +1.24 and −1.14 GPa, which is a bulk modulus of 59.7 GPa. Each 1% of volume changes a by 0.32%, b by 0.35% and c by 0.31%, and the angles too.", "The integral of the spin density's size, which is 0.13 μB per atom, changes by −0.84% when squeezed and by +0.84% when stretched, so d ln m/d ln V is 0.42. The net moment changes by −0.004 and +0.003 μB per formula unit.", "The remaining notes are on the crystal's structure and ground state.", "The magnetic order is undecided, since the lowest states are too close to rank with confidence. DFT often gives a metal weak moments that the real one lacks, so this one's may not be real."]}, "run_times": {"this_property": ["r²SCAN relaxation in a fixed cell, 7 runs (18 atoms, 192 k-points, spin-polarised): from 34 s (1 step) to 4.5 min (4 steps) on 16 vCPUs, summing to 19 min."]}}